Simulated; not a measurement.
{"formula": "Tl6MnTaS8", "space_group": "P-43m", "property": "effective masses", "method": {"name": "r²SCAN+rVV10 without spin–orbit coupling or phonons, as the bare bands' conductivity masses, averaged over each edge's carriers at 300 K", "program": "The DFT code and BoltzTraP2 26.3.1", "known_error": "We have no test on magnets, whose masses depend strongly on the functional."}, "notes": ["The distance to the next band is the least at one k-point, among the states within 0.1 eV of the edge.", "A density-of-states mass is that of one band with both spins which would hold as many carriers.", "Spin–orbit coupling splits a degenerate valence top, and in our tests on nine cubic crystals made the holes' density-of-states mass 1.8 times lighter.", "The moments are held in their order, which a real crystal may have lost at 300 K. Another order, even of nearly the same energy, can halve or double a heavy mass.", "The calculated cell is nearly 2 copies of a smaller one. That folds the bands, so the next band can be the same one, brought from another wavevector.", "The remaining notes are on the crystal's structure and ground state.", "The ground state's two gaps alone don't show whether spin–orbit coupling has inverted the bands.", "r²SCAN+rVV10 can choose the wrong magnetic order, or give one to a crystal that really has none."], "caution": "Some of these results are doubtful; see the notes after them.", "structure": {"cell": {"a": 7.565}, "sites": [["Tl", "3c", 0, 0.5, 0.5], ["Tl", "3d", 0.5, 0, 0], ["Mn", "1a", 0, 0, 0], ["Ta", "1b", 0.5, 0.5, 0.5], ["S", "4e", 0.1612, 0.1612, 0.1612], ["S", "4e", 0.6736, 0.6736, 0.6736]], "relaxed_in": "r²SCAN+rVV10", "starting_structure": "a calculated one, made by putting other elements into a structure from the Materials Project or the Crystallography Open Database and relaxing it with the learned potential PET-OMat"}, "values": {"electron_mass_mₑ": 0.57, "electron_density_of_states_mass_mₑ": 1.0, "effective_density_of_conduction_states_at_300_K_per_cm3": 2.6e+19, "distance_to_the_next_conduction_band_of_its_spin_eV": 0.0, "distance_to_the_conduction_bottom_of_the_other_spin_eV": 0.74, "hole_mass_mₑ": 0.25, "hole_density_of_states_mass_mₑ": 0.51, "effective_density_of_valence_states_at_300_K_per_cm3": 9.1e+18, "distance_to_the_next_valence_band_of_its_spin_eV": 0.0, "distance_to_the_valence_top_of_the_other_spin_eV": 1.54}, "ground_state": {"method": "r²SCAN+rVV10", "program": "dft", "energy_above_hull_meV_per_atom": 46, "magnetic_order": "ferromagnetic"}, "notes_on_the_results": {"notes": ["Spin–orbit coupling, which is left out, takes much of r²SCAN+rVV10's gap, so the real masses may be far from these, and even several times lighter.", "Three bands of one spin meet at the conduction bottom, to within 5 meV.", "Two bands of one spin meet at the valence top, to within 5 meV.", "The gap of these bands, 0.13 eV, is well under HSE06's, 0.47, but HSE06 can overstate the gaps of such compounds, so either may be the nearer.", "The real crystal may be a metal, without these band edges.", "The remaining notes are on the crystal's structure and ground state.", "The gap depends on the magnetic order: on the k-points of the final runs in r²SCAN+rVV10, an order with opposed spins at +7.1 meV per Mn has a gap about 0.9 eV wider than the given order's.", "Calculated moments can open a gap as narrow as this crystal's in one that is really a metal, as r²SCAN's do in TaSe₂, though a real gap may also be wider."]}, "run_times": {"this_property": ["r²SCAN+rVV10 single point with band energies, 7 runs (16 atoms, 128 k-points, spin-polarised): from 8 s (bands at 14 k-points) to 2.7 min (bands at 320 k-points) on 16 vCPUs, summing to 6.2 min.", "BoltzTraP2, band interpolation and Boltzmann transport (16 atoms, 5 bands, 316 irreducible k-points): 7 s on 4 vCPUs (AMD EPYC).", "Together these used 1.7 vCPU-hours."]}}